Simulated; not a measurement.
{"formula": "WFe5Pt6", "space_group": "Cmmm", "property": "magnetic ground state among collinear orders", "method": {"name": "r²SCAN", "program": "dft", "known_error": "On metals of V to Ni other than oxides and halides in our tests, it told rightly whether a magnet has a net moment or is an antiferromagnet in 82 of 96, made strong magnets' net moments 14% too large on average, and gave moments to 13 of 22 that have no magnetic order. Its competing phases and elements may have used any of our builds. Put on one zero, their energies agreed within 0.13 meV per atom in nine of ten, but about one magnetic run in fifty ended in another state."}, "notes": ["The moments are spins alone, and a site's is that within a sphere whose radius is about 0.4 of its atom's shortest bond.", "A label such as Fe1 counts that element's sites, in the structure's order.", "The values with spin–orbit coupling rest on a further run, with no atom moved and the spins started along c. All the others leave it out.", "Moments that are too large can reverse the polarisation's sign, as they do in iron.", "r²SCAN puts the magnetic metals Cr, Fe and Co too low in energy beside many of their compounds, so one that has been made can seem unstable, most of all where that element is among its competing phases.", "In our tests r²SCAN made most magnetic metals' net moments too large, a few by over half. A weak moment can be several times too large, and even a large one may not be real."], "caution": "Some of these results are doubtful; see the notes after them.", "values": {"magnetic_order": "ferrimagnetic", "kind_of_order_is_decided_in_this_method": true, "net_moment_μB_per_formula_unit": 16.09, "magnetisation_T": 1.11, "site_moments_μB": {"W": -0.62, "Fe1": 3.27, "Fe2": 3.09, "Fe3": 3.26, "Pt1": 0.23, "Pt2": 0.27}, "spin_polarisation_at_fermi_level_percent": -19, "with_spin_orbit": {"sizes_of_spin_moments_μB": {"W": 0.58, "Fe": {"from": 3.09, "to": 3.27}, "Pt": 0.25}, "net_spin_moment_μB_per_formula_unit": 16.11}, "without_it_on_the_same_k_points": {"sizes_of_spin_moments_μB": {"W": 0.62, "Fe": {"from": 3.09, "to": 3.28}, "Pt": 0.26}, "net_spin_moment_μB_per_formula_unit": 16.12}, "list_of_orders": [{"order": "parallel spins on Fe1, Fe2 and Fe3 with W opposed", "energy_meV_per_magnetic_atom": 0}, {"order": "spins opposed in none of the Fe1–Fe3 pairs at 2.71 Å, none of the Fe2–Fe2 pairs at 2.73 Å and half of the Fe2–Fe3 pairs at 3.81 Å", "energy_meV_per_magnetic_atom": 18.6}, {"order": "spins opposed in none of the Fe1–Fe3 pairs at 2.71 Å, none of the Fe2–Fe2 pairs at 2.73 Å and all of the Fe2–Fe3 pairs at 3.81 Å", "energy_meV_per_magnetic_atom": 47}, {"order": "spins opposed in all of the Fe1–Fe3 pairs at 2.71 Å, all of the Fe2–Fe2 pairs at 2.73 Å and all of the Fe2–Fe3 pairs at 3.81 Å", "energy_meV_per_magnetic_atom": 108}]}, "structure": {"cell": {"a": 3.847, "b": 11.558, "c": 7.62}, "sites": [["W", "2a", 0, 0, 0], ["Fe", "2d", 0, 0, 0.5], ["Fe", "4i", 0, 0.3336, 0], ["Fe", "4j", 0, 0.3347, 0.5], ["Pt", "4l", 0, 0.5, 0.2481], ["Pt", "8n", 0, 0.167, 0.2504]], "relaxed_in": "r²SCAN", "starting_structure": "a calculated one from the Alexandria database"}, "ground_state": {"method": "r²SCAN", "program": "dft", "energy_above_hull_meV_per_atom": 27}, "notes_on_the_results": {"notes": ["By their coarse meshes of k-points, the list's energies can be several meV off.", "The polarisation is averaged over about 0.1 eV, and is negative since it favours the minority spin.", "This is the lowest state found from 28 collinear starts. The list's distances and energies, per Fe, are from rougher runs with fewer k-points, on the structure relaxed from parallel spins. With the two compared states relaxed and with the full k-points, the best other state whose large spins aren't parallel lies 18.0 meV per Fe higher. The list leaves out further states, from +83 up."]}}